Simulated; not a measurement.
{"formula": "Mn2NiSb6", "space_group": "P-31m", "property": "altermagnetism and spin splitting", "method": {"name": "r²SCAN", "program": "dft", "known_error": "Its classing of a given order agreed with a second analysis for all 137 antiferromagnets in our tests, so it is as sure as the calculated order and structure."}, "notes": ["These values belong to the calculated collinear order, which may well not be the real one, and another order would have others.", "In the calculated order, spins are parallel out to 3.85 Å, and opposed in all of the Mn–Mn pairs at 5.44 Å and in half at 6.67 Å. The real crystal's pattern can be another.", "The values leave out spin–orbit coupling.", "The remaining notes are on the crystal's structure and ground state.", "r²SCAN can give a metal moments that are too large, or that the real one lacks, and can choose the wrong order."], "values": {"is_altermagnet": false, "largest_spin_moment_within_a_sphere_μB": 3.44}, "structure": {"cell": {"a": 6.677, "c": 5.443}, "sites": [["Mn", "2c", "1/3", "2/3", 0], ["Ni", "1b", 0, 0, 0.5], ["Sb", "6k", 0.3516, 0, 0.2911]], "relaxed_in": "r²SCAN", "starting_structure": "a calculated one from the Alexandria database"}, "ground_state": {"method": "r²SCAN", "program": "dft", "energy_above_hull_meV_per_atom": 144, "magnetic_order": "antiferromagnetic"}, "notes_on_the_results": {"notes": ["It isn't an altermagnet, since a translation takes one spin's atoms to the other's, which makes the two spins' bands the same at every k-point. None of the orders that were searched is one."]}}